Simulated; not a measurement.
{"formula": "ZrPtZn5", "space_group": "P4/mmm", "property": "orbital make-up of the electronic states", "method": {"name": "r²SCAN, with Löwdin's projections of the states", "program": "our DFT code", "known_error": "In our tests on 61 crystals, our DFT code and VASP agreed within 0.05 eV on a centre and 1 point on a share nine times in ten, but another choice of orbitals often changes a share by 10 to 60% of itself, and typically moves a centre by 0.1 eV, or by 0.3 for an early metal's d and 0.7 for a metal's p."}, "notes": ["Our DFT code projects the states on free atoms' orbitals, made orthogonal by Löwdin's method, and our own script averages over energy, so counts and shares are approximate.", "A shell's centre is the mean energy of the middle 80% of its filled states, over all its element's atoms, and its marks are the means around their 10% and 90% points. Its count includes its share of the bonds, so a formally empty shell has one too.", "In our tests against measurement (in arXiv:1505.05245 and arXiv:2007.11150), r²SCAN put the d states of Zn and Cd 1.6 to 3.2 eV too high.", "Energies are from the Fermi level, and states are counted down to −12 eV, or −17 for Zr 4d and Zn 3d. A shell may have gaps between its marks, so its centre is a mean and needn't be a level. Weight in a distant band can pull a mark far out, and the centre too.", "Densities of states are of both spins, and are converged to about 5%, except beside narrow peaks and in dips. Those at the Fermi level are averaged over about 0.1 eV, so beside a steep edge they take in its tail.", "These states are calculated without spin–orbit coupling, which would split Pt 5d."], "caution": "Some of these results are doubtful; see the notes after them.", "structure": {"cell": {"a": 4.293, "c": 6.323}, "sites": [["Zr", "1a", 0, 0, 0], ["Pt", "1b", 0, 0, 0.5], ["Zn", "1c", 0.5, 0.5, 0], ["Zn", "4i", 0, 0.5, 0.285]], "relaxed_in": "r²SCAN", "starting_structure": "a calculated one from the Alexandria database"}, "values": {"filled_shells": {"Zr 4d": {"electrons_per_atom": 4.0, "centre_eV": -1.93, "lower_mark_eV": -5.9, "upper_mark_eV": -0.4}, "Pt 5d": {"electrons_per_atom": 9.3, "centre_eV": -3.62, "lower_mark_eV": -6.1, "upper_mark_eV": -2.2}, "Zn 3d": {"electrons_per_atom": 10.0, "centre_eV": -7.25, "lower_mark_eV": -7.7, "upper_mark_eV": -6.7}}, "states_at_the_fermi_level_per_eV_per_atom": 0.3, "mean_states_per_eV_per_atom_in_ranges_from_the_fermi_level": {"−1.5 to 0 eV": 0.45, "−0.3 to 0 eV": 0.31, "0 to 0.3 eV": 0.32, "0 to 1.5 eV": 0.31}, "shares_at_the_fermi_level_percent": {"Zr 4d": 43, "Pt 5d": 8, "Zn 3d": 2, "the rest": 48}, "states_at_the_fermi_level_per_eV_per_atom_of_its_element": {"Zr 4d": 0.9, "Pt 5d": 0.16, "Zn 3d": 0.007}}, "ground_state": {"method": "r²SCAN", "program": "our DFT code", "energy_above_hull_meV_per_atom": 25, "magnetic_order": "none"}, "notes_on_the_results": {"notes": ["Within 1.5 eV of the Fermi level the density of states, per eV and atom and averaged over about 0.1 eV, is highest (0.66) at −0.60 eV. It stays above half of that from −1.43 to −0.28 eV. Within 1.5 eV of the Fermi level it is lowest (0.21) at +1.45 eV.", "The rest of the states lies in shells that aren't named, such as most elements' outer s, or in no orbital, as between the atoms. At the Fermi level it is so large that the named shells are a poor description. Most metals' empty p shells aren't projected on, so their neighbours' counts and shares take in part of that weight."]}, "run_times": {"this_property": ["Our DFT code, r²SCAN single point with density of states (7 atoms, 384 k-points, 2,475-point k-mesh for the density of states): 37 s on 4 vCPUs (AMD EPYC)."]}}